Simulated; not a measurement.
{"material": "amorphous B₂Ba₂O₅ on GaN", "family": "amorphous insulators on GaN and silicon carbide", "design": {"channel": "GaN", "host": "Ba", "guest": "B", "share": 0.5, "nitrogen": 0}, "what": "one periodic stack of amorphous B₂Ba₂O₅ and GaN(0001), with two interfaces", "formula": "Ba26Ga120B26H18N120O74", "method": "Quenched from the melt with the learned potential PET-MAD, and partly relaxed in r²SCAN with the channel's inner planes held. The barriers use this stack's line-up, HSE06 edges for the channel, and dielectric-dependent PBE0 edges for the vibrating glass. The channel is two mirrored halves, whose backs are capped with hydrogen and face each other across a gap.", "check_against_measurements": {"summary": "Barriers for holes were compared with 18 photoemission values from three groups, mostly of simple oxides on GaN. A change of insulator within one group's values was 0.63 eV off, against 1.03 eV for predicting no change, but among the metal oxides alone it was hardly better than predicting no change. Barriers for electrons failed the same check (1.6 eV off, no better than no change), and oxynitrides, the interface's own dipole and the other properties are unchecked.", "properties": {"barrier for holes": {"bar": "missed, with an error in a change of 0.63 eV, where 0.5 was allowed and predicting no change gives 1.03", "least_change_taken_as_resolved": "0.65 eV"}}, "failed": {"barrier for electrons": "an error in a change of 1.63 eV, against a bar of 0.50 and 1.60 for predicting no change"}}, "known_limit": "Against 12 measured cases on GaN and SiC, ten of this method's conduction edges were within about 0.8 eV, as often high as low. MgO's was about 3 eV too low, and that of an oxide of Al and Ti 1.5 eV too high. So a change in the barrier for electrons between insulators was no better than predicting none.", "caveats": ["By our own rule, a cell is partly crystallised if its cations' strongest Bragg peak is over half a perfect crystal's. Glassy ones have 0.15 to 0.4 of it, and some lie between.", "The hybrid's gaps of these glasses can miss those of real films by about 2 eV either way. Silica's is 9.9 eV against a measured 8.9 (Afanas'ev and Stesmans, 2000), and MgO's barriers on GaN are 2.3 eV for holes and 0.1 for electrons, against a measured 1.2 and 2.8 (Supardan and colleagues, 2019)."], "quench_ps": 13.8, "partly_crystallised": false, "strongest_bragg_peak_of_the_cations": 0.187, "barriers_ev": {"electrons": 1.102, "holes": 1.697}, "r2scan_gap_at_one_k_point_ev": 2.401, "largest_force_left_ev_angstrom": 0.169, "structure_from_learned_potential": {"lattice_angstrom": [[9.567, 5.524, 0.0], [-9.567, 5.524, 0.0], [0.0, 0.0, 54.131]], "sites_fractional": [["Ga", 0.0127, 0.4994, 0.5187], ["Ga", 0.1611, 0.835, 0.5171], ["Ga", 0.001, 0.0069, 0.5209], ["Ga", 0.1888, 0.3411, 0.5177], ["Ga", 0.3325, 0.6723, 0.518], ["Ga", 0.34, 0.1669, 0.5186], ["Ga", 0.4798, 0.4871, 0.5164], ["Ga", 0.666, 0.8293, 0.5204], ["Ga", 0.5053, 0.0022, 0.5172], ["Ga", 0.6643, 0.3338, 0.5166], ["Ga", 0.8391, 0.6651, 0.5197], ["Ga", 0.8294, 0.1649, 0.5194], ["N", 0.1661, 0.6704, 0.506], ["N", 0.3342, 0.9976, 0.5068], ["N", 0.1723, 0.1661, 0.5068], ["N", 0.3324, 0.513, 0.5033], ["N", 0.502, 0.8334, 0.5068], ["N", 0.4988, 0.3326, 0.5049], ["N", 0.6631, 0.656, 0.5088], ["N", 0.8307, 0.9991, 0.5075], ["N", 0.6685, 0.17, 0.5054], ["N", 0.8403, 0.4972, 0.5076], ["N", 0.9952, 0.8378, 0.5066], ["N", 0.0063, 0.3276, 0.5082], ["Ga", 0.1668, 0.6669, 0.4702], ["Ga", 0.3335, 0.9999, 0.4705], ["Ga", 0.1669, 0.1658, 0.4708], ["Ga", 0.3329, 0.5016, 0.4687], ["Ga", 0.5004, 0.8326, 0.4707], ["Ga", 0.4994, 0.3329, 0.4696], ["Ga", 0.6665, 0.6655, 0.4715], ["Ga", 0.8331, 0.9997, 0.4713], ["Ga", 0.6673, 0.167, 0.4699], ["Ga", 0.8348, 0.5001, 0.4709], ["Ga", 0.9988, 0.8345, 0.4707], ["Ga", 0.0006, 0.3319, 0.4712], ["N", 0.0, 0.5, 0.4585], ["N", 0.1667, 0.8333, 0.4585], ["N", 0.0, 0.0, 0.4585], ["N", 0.1667, 0.3333, 0.4585], ["N", 0.3333, 0.6667, 0.4585], ["N", 0.3333, 0.1667, 0.4585], ["N", 0.5, 0.5, 0.4585], ["N", 0.6667, 0.8333, 0.4585], ["N", 0.5, 0.0, 0.4585], ["N", 0.6667, 0.3333, 0.4585], ["N", 0.8333, 0.6667, 0.4585], ["N", 0.8333, 0.1667, 0.4585], ["Ga", 0.0, 0.5, 0.4224], ["Ga", 0.1667, 0.8333, 0.4224], ["Ga", 0.0, 0.0, 0.4224], ["Ga", 0.1667, 0.3333, 0.4224], ["Ga", 0.3333, 0.6667, 0.4224], ["Ga", 0.3333, 0.1667, 0.4224], ["Ga", 0.5, 0.5, 0.4224], ["Ga", 0.6667, 0.8333, 0.4224], ["Ga", 0.5, 0.0, 0.4224], ["Ga", 0.6667, 0.3333, 0.4224], ["Ga", 0.8333, 0.6667, 0.4224], ["Ga", 0.8333, 0.1667, 0.4224], ["N", 0.1667, 0.6667, 0.4105], ["N", 0.3333, 1.0, 0.4105], ["N", 0.1667, 0.1667, 0.4105], ["N", 0.3333, 0.5, 0.4105], ["N", 0.5, 0.8333, 0.4105], ["N", 0.5, 0.3333, 0.4105], ["N", 0.6667, 0.6667, 0.4105], ["N", 0.8333, 1.0, 0.4105], ["N", 0.6667, 0.1667, 0.4105], ["N", 0.8333, 0.5, 0.4105], ["N", 0.0, 0.8333, 0.4105], ["N", 1.0, 0.3333, 0.4105], ["Ga", 0.1667, 0.6667, 0.3744], ["Ga", 0.3333, 1.0, 0.3744], ["Ga", 0.1667, 0.1667, 0.3744], ["Ga", 0.3333, 0.5, 0.3744], ["Ga", 0.5, 0.8333, 0.3744], ["Ga", 0.5, 0.3333, 0.3744], ["Ga", 0.6667, 0.6667, 0.3744], ["Ga", 0.8333, 1.0, 0.3744], ["Ga", 0.6667, 0.1667, 0.3744], ["Ga", 0.8333, 0.5, 0.3744], ["Ga", 0.0, 0.8333, 0.3744], ["Ga", 1.0, 0.3333, 0.3744], ["N", 0.0, 0.5, 0.3626], ["N", 0.1667, 0.8333, 0.3626], ["N", 0.0, 0.0, 0.3626], ["N", 0.1667, 0.3333, 0.3626], ["N", 0.3333, 0.6667, 0.3626], ["N", 0.3333, 0.1667, 0.3626], ["N", 0.5, 0.5, 0.3626], ["N", 0.6667, 0.8333, 0.3626], ["N", 0.5, 0.0, 0.3626], ["N", 0.6667, 0.3333, 0.3626], ["N", 0.8333, 0.6667, 0.3626], ["N", 0.8333, 0.1667, 0.3626], ["Ga", 0.0, 0.5, 0.3264], ["Ga", 0.1667, 0.8333, 0.3264], ["Ga", 0.0, 0.0, 0.3264], ["Ga", 0.1667, 0.3333, 0.3264], ["Ga", 0.3333, 0.6667, 0.3264], ["Ga", 0.3333, 0.1667, 0.3264], ["Ga", 0.5, 0.5, 0.3264], ["Ga", 0.6667, 0.8333, 0.3264], ["Ga", 0.5, 0.0, 0.3264], ["Ga", 0.6667, 0.3333, 0.3264], ["Ga", 0.8333, 0.6667, 0.3264], ["Ga", 0.8333, 0.1667, 0.3264], ["N", 0.1667, 0.6667, 0.3146], ["N", 0.3333, 1.0, 0.3146], ["N", 0.1667, 0.1667, 0.3146], ["N", 0.3333, 0.5, 0.3146], ["N", 0.5, 0.8333, 0.3146], ["N", 0.5, 0.3333, 0.3146], ["N", 0.6667, 0.6667, 0.3146], ["N", 0.8333, 1.0, 0.3146], ["N", 0.6667, 0.1667, 0.3146], ["N", 0.8333, 0.5, 0.3146], ["N", 0.0, 0.8333, 0.3146], ["N", 1.0, 0.3333, 0.3146], ["H", 0.3333, 1.0, 0.2957], ["H", 0.1667, 0.1667, 0.2957], ["H", 0.3333, 0.5, 0.2957], ["H", 0.5, 0.8333, 0.2957], ["H", 0.6667, 0.6667, 0.2957], ["H", 0.6667, 0.1667, 0.2957], ["H", 0.8333, 0.5, 0.2957], ["H", 0.0, 0.8333, 0.2957], ["H", 1.0, 0.3333, 0.2957], ["Ga", 0.022, 0.5043, 0.0016], ["Ga", 0.1653, 0.8338, 0.9998], ["Ga", 0.9946, 0.9918, 0.0007], ["Ga", 0.1672, 0.3281, 0.9989], ["Ga", 0.3104, 0.6516, 0.0013], ["Ga", 0.3329, 0.1679, 0.0005], ["Ga", 0.5021, 0.4997, 0.9969], ["Ga", 0.6579, 0.8323, 0.9982], ["Ga", 0.4965, 0.9949, 0.9998], ["Ga", 0.6718, 0.3316, 0.9997], ["Ga", 0.8362, 0.6702, 0.9997], ["Ga", 0.8294, 0.1676, 0.0007], ["N", 0.1655, 0.6748, 0.0152], ["N", 0.3341, 0.0021, 0.0114], ["N", 0.1622, 0.1605, 0.012], ["N", 0.3331, 0.4949, 0.0111], ["N", 0.4873, 0.8223, 0.0113], ["N", 0.5052, 0.3352, 0.0108], ["N", 0.6663, 0.6683, 0.0103], ["N", 0.8279, 0.9984, 0.0108], ["N", 0.6621, 0.1623, 0.0123], ["N", 0.8425, 0.5014, 0.0099], ["N", 0.9994, 0.8318, 0.013], ["N", 0.0017, 0.3285, 0.012], ["Ga", 0.167, 0.6683, 0.0497], ["Ga", 0.3333, 0.9999, 0.0475], ["Ga", 0.1659, 0.1658, 0.0479], ["Ga", 0.3339, 0.499, 0.0474], ["Ga", 0.4983, 0.8317, 0.0475], ["Ga", 0.5009, 0.3342, 0.0473], ["Ga", 0.6661, 0.6669, 0.0469], ["Ga", 0.8324, 0.9993, 0.0474], ["Ga", 0.6657, 0.166, 0.0481], ["Ga", 0.8351, 0.5009, 0.0472], ["Ga", 0.0004, 0.833, 0.0483], ["Ga", 0.0008, 0.3325, 0.0481], ["N", 0.0, 0.5, 0.0598], ["N", 0.1667, 0.8333, 0.0598], ["N", 0.0, 0.0, 0.0598], ["N", 0.1667, 0.3333, 0.0598], ["N", 0.3333, 0.6667, 0.0598], ["N", 0.3333, 0.1667, 0.0598], ["N", 0.5, 0.5, 0.0598], ["N", 0.6667, 0.8333, 0.0598], ["N", 0.5, 0.0, 0.0598], ["N", 0.6667, 0.3333, 0.0598], ["N", 0.8333, 0.6667, 0.0598], ["N", 0.8333, 0.1667, 0.0598], ["Ga", 0.0, 0.5, 0.096], ["Ga", 0.1667, 0.8333, 0.096], ["Ga", 0.0, 0.0, 0.096], ["Ga", 0.1667, 0.3333, 0.096], ["Ga", 0.3333, 0.6667, 0.096], ["Ga", 0.3333, 0.1667, 0.096], ["Ga", 0.5, 0.5, 0.096], ["Ga", 0.6667, 0.8333, 0.096], ["Ga", 0.5, 0.0, 0.096], ["Ga", 0.6667, 0.3333, 0.096], ["Ga", 0.8333, 0.6667, 0.096], ["Ga", 0.8333, 0.1667, 0.096], ["N", 0.1667, 0.6667, 0.1078], ["N", 0.3333, 1.0, 0.1078], ["N", 0.1667, 0.1667, 0.1078], ["N", 0.3333, 0.5, 0.1078], ["N", 0.5, 0.8333, 0.1078], ["N", 0.5, 0.3333, 0.1078], ["N", 0.6667, 0.6667, 0.1078], ["N", 0.8333, 1.0, 0.1078], ["N", 0.6667, 0.1667, 0.1078], ["N", 0.8333, 0.5, 0.1078], ["N", 0.0, 0.8333, 0.1078], ["N", 1.0, 0.3333, 0.1078], ["Ga", 0.1667, 0.6667, 0.1439], ["Ga", 0.3333, 1.0, 0.1439], ["Ga", 0.1667, 0.1667, 0.1439], ["Ga", 0.3333, 0.5, 0.1439], ["Ga", 0.5, 0.8333, 0.1439], ["Ga", 0.5, 0.3333, 0.1439], ["Ga", 0.6667, 0.6667, 0.1439], ["Ga", 0.8333, 1.0, 0.1439], ["Ga", 0.6667, 0.1667, 0.1439], ["Ga", 0.8333, 0.5, 0.1439], ["Ga", 0.0, 0.8333, 0.1439], ["Ga", 1.0, 0.3333, 0.1439], ["N", 0.0, 0.5, 0.1558], ["N", 0.1667, 0.8333, 0.1558], ["N", 0.0, 0.0, 0.1558], ["N", 0.1667, 0.3333, 0.1558], ["N", 0.3333, 0.6667, 0.1558], ["N", 0.3333, 0.1667, 0.1558], ["N", 0.5, 0.5, 0.1558], ["N", 0.6667, 0.8333, 0.1558], ["N", 0.5, 0.0, 0.1558], ["N", 0.6667, 0.3333, 0.1558], ["N", 0.8333, 0.6667, 0.1558], ["N", 0.8333, 0.1667, 0.1558], ["Ga", 0.0, 0.5, 0.1919], ["Ga", 0.1667, 0.8333, 0.1919], ["Ga", 0.0, 0.0, 0.1919], ["Ga", 0.1667, 0.3333, 0.1919], ["Ga", 0.3333, 0.6667, 0.1919], ["Ga", 0.3333, 0.1667, 0.1919], ["Ga", 0.5, 0.5, 0.1919], ["Ga", 0.6667, 0.8333, 0.1919], ["Ga", 0.5, 0.0, 0.1919], ["Ga", 0.6667, 0.3333, 0.1919], ["Ga", 0.8333, 0.6667, 0.1919], ["Ga", 0.8333, 0.1667, 0.1919], ["N", 0.1667, 0.6667, 0.2037], ["N", 0.3333, 1.0, 0.2037], ["N", 0.1667, 0.1667, 0.2037], ["N", 0.3333, 0.5, 0.2037], ["N", 0.5, 0.8333, 0.2037], ["N", 0.5, 0.3333, 0.2037], ["N", 0.6667, 0.6667, 0.2037], ["N", 0.8333, 1.0, 0.2037], ["N", 0.6667, 0.1667, 0.2037], ["N", 0.8333, 0.5, 0.2037], ["N", 0.0, 0.8333, 0.2037], ["N", 1.0, 0.3333, 0.2037], ["H", 0.3333, 1.0, 0.2226], ["H", 0.1667, 0.1667, 0.2226], ["H", 0.3333, 0.5, 0.2226], ["H", 0.5, 0.8333, 0.2226], ["H", 0.6667, 0.6667, 0.2226], ["H", 0.6667, 0.1667, 0.2226], ["H", 0.8333, 0.5, 0.2226], ["H", 0.0, 0.8333, 0.2226], ["H", 1.0, 0.3333, 0.2226], ["O", 0.0161, 0.5483, 0.8781], ["Ba", 0.5229, 0.5691, 0.7729], ["O", 0.9587, 0.7815, 0.7351], ["O", 0.1629, 0.5438, 0.9751], ["O", 0.476, 0.8358, 0.9321], ["B", 0.5376, 0.8915, 0.9544], ["O", 0.5343, 0.1171, 0.7499], ["B", 0.8826, 0.042, 0.8763], ["O", 0.4698, 0.3031, 0.6706], ["O", 0.8528, 0.6955, 0.9656], ["B", 0.1944, 0.5437, 0.564], ["O", 0.9325, 0.9629, 0.8652], ["O", 0.7051, 0.3314, 0.9656], ["O", 0.889, 0.7608, 0.6762], ["B", 0.3593, 0.3158, 0.6624], ["B", 0.4217, 0.7351, 0.8019], ["B", 0.5195, 0.209, 0.7614], ["O", 0.3236, 0.1772, 0.9662], ["O", 0.7367, 0.7437, 0.6086], ["B", 0.441, 0.7813, 0.7218], ["O", 0.5677, 0.1256, 0.8558], ["O", 0.6293, 0.5483, 0.8936], ["Ba", 0.4537, 0.0971, 0.6977], ["Ba", 0.5519, 0.3623, 0.9301], ["Ba", 0.7061, 0.0025, 0.7635], ["O", 0.0365, 0.7025, 0.5875], ["B", 0.2851, 0.5116, 0.8774], ["Ba", 0.021, 0.0199, 0.6839], ["B", 0.9256, 0.8258, 0.9541], ["O", 0.559, 0.8021, 0.7925], ["Ba", 0.5027, 0.5984, 0.5771], ["O", 0.3905, 0.4952, 0.8894], ["Ba", 0.2951, 0.974, 0.9336], ["O", 0.9636, 0.6794, 0.8251], ["B", 0.8066, 0.1594, 0.7085], ["O", 0.2088, 0.4928, 0.5861], ["O", 0.4983, 0.2959, 0.7728], ["O", 0.0159, 0.0507, 0.5536], ["Ba", 0.903, 0.735, 0.8849], ["O", 0.634, 0.3394, 0.5503], ["O", 0.4847, 0.0152, 0.652], ["O", 0.2961, 0.783, 0.6359], ["O", 0.7478, 0.2174, 0.6981], ["O", 0.8899, 0.657, 0.5525], ["Ba", 0.9684, 0.7679, 0.6302], ["O", 0.7457, 0.0088, 0.8742], ["Ba", 0.265, 0.5193, 0.6372], ["Ba", 0.3399, 0.5503, 0.9401], ["B", 0.2055, 0.1062, 0.6299], ["O", 0.6976, 0.6238, 0.7321], ["Ba", 0.2161, 0.2247, 0.5794], ["O", 0.6823, 0.1435, 0.8018], ["Ba", 0.489, 0.8709, 0.886], ["O", 0.1585, 0.0969, 0.8147], ["B", 0.6527, 0.6328, 0.6238], ["O", 0.3174, 0.4001, 0.6722], ["O", 0.2542, 0.6055, 0.8898], ["O", 0.8594, 0.0948, 0.7195], ["O", 0.9196, 0.0319, 0.798], ["O", 0.493, 0.4931, 0.9636], ["O", 0.5306, 0.0122, 0.5509], ["O", 0.2065, 0.9703, 0.6892], ["B", 0.4714, 0.1221, 0.8728], ["B", 0.0402, 0.0646, 0.8061], ["O", 0.2196, 0.4406, 0.8575], ["O", 0.2959, 0.2456, 0.6392], ["Ba", 0.6305, 0.5823, 0.679], ["O", 0.1616, 0.7442, 0.904], ["O", 0.6386, 0.1287, 0.5882], ["O", 0.1738, 0.2844, 0.9652], ["O", 0.7437, 0.6583, 0.8069], ["B", 0.0202, 0.7302, 0.5637], ["Ba", 0.4017, 0.0472, 0.8191], ["Ba", 0.0811, 0.7262, 0.6971], ["O", 0.3331, 0.5987, 0.7952], ["Ba", 0.1364, 0.5617, 0.8272], ["O", 0.2527, 0.2296, 0.9286], ["O", 0.629, 0.8544, 0.9649], ["O", 0.025, 0.523, 0.6596], ["Ba", 0.8041, 0.2744, 0.8807], ["O", 0.521, 0.7661, 0.7365], ["O", 0.3833, 0.8042, 0.8189], ["B", 0.3884, 0.8986, 0.6447], ["O", 0.385, 0.1706, 0.5524], ["O", 0.3646, 0.8011, 0.707], ["O", 0.8413, 0.3547, 0.6303], ["Ba", 0.5528, 0.263, 0.6262], ["O", 0.3376, 0.0759, 0.8643], ["O", 0.339, 0.3951, 0.5429], ["B", 0.5058, 0.2849, 0.5622], ["O", 0.9676, 0.9501, 0.967], ["B", 0.5394, 0.5826, 0.8831], ["Ba", 0.849, 0.4193, 0.5805], ["Ba", 0.7061, 0.8633, 0.8331], ["O", 0.9516, 0.8311, 0.9294], ["O", 0.5717, 0.6932, 0.8683], ["O", 0.1583, 0.8132, 0.9669], ["Ba", 0.1972, 0.1965, 0.8683], ["O", 0.4996, 0.3438, 0.5838], ["O", 0.8322, 0.2044, 0.9671], ["O", 0.8778, 0.3208, 0.8284], ["B", 0.9284, 0.436, 0.6459], ["O", 0.9723, 0.1623, 0.889], ["O", 0.3123, 0.6552, 0.5528], ["Ba", 0.9483, 0.115, 0.9354], ["O", 0.8185, 0.3118, 0.93], ["O", 0.1395, 0.8273, 0.551], ["O", 0.6611, 0.8121, 0.5535], ["B", 0.8288, 0.7041, 0.7335], ["O", 0.5179, 0.604, 0.6291], ["O", 0.0667, 0.0437, 0.6345], ["O", 0.7018, 0.5502, 0.6337], ["O", 0.2654, 0.0569, 0.6137], ["O", 0.502, 0.9829, 0.9658], ["O", 0.0645, 0.4881, 0.5521], ["B", 0.7788, 0.2325, 0.8154], ["Ba", 0.8174, 0.9747, 0.5842], ["B", 0.1365, 0.6316, 0.89], ["O", 0.7838, 0.1673, 0.5532], ["B", 0.8546, 0.6669, 0.8154], ["O", 0.5081, 0.1475, 0.8975], ["Ba", 0.9996, 0.6011, 0.9432], ["B", 0.7817, 0.2782, 0.954], ["Ba", 0.3287, 0.9048, 0.5844], ["B", 0.6487, 0.1053, 0.5639], ["B", 0.2515, 0.2317, 0.9537]]}, "structure_after_r2scan": {"lattice_angstrom": [[9.567, 5.524, 0.0], [-9.567, 5.524, 0.0], [0.0, 0.0, 54.131]], "sites_fractional": [["Ga", 0.012, 0.4997, 0.5186], ["Ga", 0.1609, 0.8345, 0.5172], ["Ga", 0.0017, 0.0075, 0.5209], ["Ga", 0.1885, 0.3411, 0.5174], ["Ga", 0.3319, 0.672, 0.5179], ["Ga", 0.3397, 0.1669, 0.5187], ["Ga", 0.4802, 0.4875, 0.5161], ["Ga", 0.6667, 0.8303, 0.5205], ["Ga", 0.5058, 0.0021, 0.5176], ["Ga", 0.664, 0.3342, 0.5165], ["Ga", 0.8392, 0.666, 0.5198], ["Ga", 0.8296, 0.1655, 0.5197], ["N", 0.1659, 0.6705, 0.506], ["N", 0.3345, 0.9978, 0.507], ["N", 0.173, 0.1667, 0.5068], ["N", 0.3325, 0.5129, 0.5031], ["N", 0.5021, 0.8337, 0.5069], ["N", 0.4982, 0.3322, 0.5049], ["N", 0.6633, 0.6567, 0.5089], ["N", 0.8315, 0.0001, 0.5077], ["N", 0.6687, 0.1703, 0.5057], ["N", 0.8401, 0.4981, 0.5076], ["N", 0.9956, 0.8381, 0.5066], ["N", 0.0063, 0.3283, 0.5082], ["Ga", 0.1669, 0.6671, 0.4702], ["Ga", 0.3337, 0.9999, 0.4706], ["Ga", 0.1671, 0.1658, 0.4707], ["Ga", 0.3329, 0.5017, 0.4686], ["Ga", 0.5005, 0.8328, 0.4708], ["Ga", 0.4993, 0.3327, 0.4695], ["Ga", 0.6666, 0.6657, 0.4715], ["Ga", 0.8333, 0.0, 0.4714], ["Ga", 0.6673, 0.1669, 0.4701], ["Ga", 0.8349, 0.5003, 0.4709], ["Ga", 0.9989, 0.8346, 0.4707], ["Ga", 0.0006, 0.3319, 0.4712], ["N", 0.0, 0.5, 0.4585], ["N", 0.1667, 0.8333, 0.4585], ["N", 0.0, 0.0, 0.4585], ["N", 0.1667, 0.3333, 0.4585], ["N", 0.3333, 0.6667, 0.4585], ["N", 0.3333, 0.1667, 0.4585], ["N", 0.5, 0.5, 0.4585], ["N", 0.6667, 0.8333, 0.4585], ["N", 0.5, 0.0, 0.4585], ["N", 0.6667, 0.3333, 0.4585], ["N", 0.8333, 0.6667, 0.4585], ["N", 0.8333, 0.1667, 0.4585], ["Ga", 0.0, 0.5, 0.4224], ["Ga", 0.1667, 0.8333, 0.4224], ["Ga", 0.0, 0.0, 0.4224], ["Ga", 0.1667, 0.3333, 0.4224], ["Ga", 0.3333, 0.6667, 0.4224], ["Ga", 0.3333, 0.1667, 0.4224], ["Ga", 0.5, 0.5, 0.4224], ["Ga", 0.6667, 0.8333, 0.4224], ["Ga", 0.5, 0.0, 0.4224], ["Ga", 0.6667, 0.3333, 0.4224], ["Ga", 0.8333, 0.6667, 0.4224], ["Ga", 0.8333, 0.1667, 0.4224], ["N", 0.1667, 0.6667, 0.4105], ["N", 0.3333, 1.0, 0.4105], ["N", 0.1667, 0.1667, 0.4105], ["N", 0.3333, 0.5, 0.4105], ["N", 0.5, 0.8333, 0.4105], ["N", 0.5, 0.3333, 0.4105], ["N", 0.6667, 0.6667, 0.4105], ["N", 0.8333, 1.0, 0.4105], ["N", 0.6667, 0.1667, 0.4105], ["N", 0.8333, 0.5, 0.4105], ["N", 0.0, 0.8333, 0.4105], ["N", 1.0, 0.3333, 0.4105], ["Ga", 0.1667, 0.6667, 0.3744], ["Ga", 0.3333, 1.0, 0.3744], ["Ga", 0.1667, 0.1667, 0.3744], ["Ga", 0.3333, 0.5, 0.3744], ["Ga", 0.5, 0.8333, 0.3744], ["Ga", 0.5, 0.3333, 0.3744], ["Ga", 0.6667, 0.6667, 0.3744], ["Ga", 0.8333, 1.0, 0.3744], ["Ga", 0.6667, 0.1667, 0.3744], ["Ga", 0.8333, 0.5, 0.3744], ["Ga", 0.0, 0.8333, 0.3744], ["Ga", 1.0, 0.3333, 0.3744], ["N", 0.0, 0.5, 0.3626], ["N", 0.1667, 0.8333, 0.3626], ["N", 0.0, 0.0, 0.3626], ["N", 0.1667, 0.3333, 0.3626], ["N", 0.3333, 0.6667, 0.3626], ["N", 0.3333, 0.1667, 0.3626], ["N", 0.5, 0.5, 0.3626], ["N", 0.6667, 0.8333, 0.3626], ["N", 0.5, 0.0, 0.3626], ["N", 0.6667, 0.3333, 0.3626], ["N", 0.8333, 0.6667, 0.3626], ["N", 0.8333, 0.1667, 0.3626], ["Ga", 0.0, 0.5, 0.3264], ["Ga", 0.1667, 0.8333, 0.3264], ["Ga", 0.0, 0.0, 0.3264], ["Ga", 0.1667, 0.3333, 0.3264], ["Ga", 0.3333, 0.6667, 0.3264], ["Ga", 0.3333, 0.1667, 0.3264], ["Ga", 0.5, 0.5, 0.3264], ["Ga", 0.6667, 0.8333, 0.3264], ["Ga", 0.5, 0.0, 0.3264], ["Ga", 0.6667, 0.3333, 0.3264], ["Ga", 0.8333, 0.6667, 0.3264], ["Ga", 0.8333, 0.1667, 0.3264], ["N", 0.1667, 0.6667, 0.3146], ["N", 0.3333, 1.0, 0.3146], ["N", 0.1667, 0.1667, 0.3146], ["N", 0.3333, 0.5, 0.3146], ["N", 0.5, 0.8333, 0.3146], ["N", 0.5, 0.3333, 0.3146], ["N", 0.6667, 0.6667, 0.3146], ["N", 0.8333, 1.0, 0.3146], ["N", 0.6667, 0.1667, 0.3146], ["N", 0.8333, 0.5, 0.3146], ["N", 0.0, 0.8333, 0.3146], ["N", 1.0, 0.3333, 0.3146], ["H", 0.3333, 1.0, 0.2957], ["H", 0.1667, 0.1667, 0.2957], ["H", 0.3333, 0.5, 0.2957], ["H", 0.5, 0.8333, 0.2957], ["H", 0.6667, 0.6667, 0.2957], ["H", 0.6667, 0.1667, 0.2957], ["H", 0.8333, 0.5, 0.2957], ["H", 0.0, 0.8333, 0.2957], ["H", 1.0, 0.3333, 0.2957], ["Ga", 0.0225, 0.5061, 0.0018], ["Ga", 0.1669, 0.8358, 0.9999], ["Ga", 0.9956, 0.9937, 0.0007], ["Ga", 0.1681, 0.33, 0.9984], ["Ga", 0.3111, 0.6536, 0.0016], ["Ga", 0.3334, 0.1703, 0.0001], ["Ga", 0.5026, 0.502, 0.9974], ["Ga", 0.6578, 0.8337, 0.9983], ["Ga", 0.4977, 0.9972, 0.0002], ["Ga", 0.6723, 0.3334, 0.0001], ["Ga", 0.8372, 0.6726, 0.9997], ["Ga", 0.8302, 0.1698, 0.0009], ["N", 0.166, 0.6762, 0.0154], ["N", 0.3353, 0.0048, 0.0113], ["N", 0.1631, 0.1627, 0.0118], ["N", 0.333, 0.4961, 0.0112], ["N", 0.4881, 0.8243, 0.0114], ["N", 0.5055, 0.3368, 0.0108], ["N", 0.6676, 0.6706, 0.0104], ["N", 0.8283, 0.9999, 0.0107], ["N", 0.6633, 0.1645, 0.0126], ["N", 0.8432, 0.5036, 0.0099], ["N", 0.0006, 0.8337, 0.013], ["N", 0.0031, 0.3305, 0.0119], ["Ga", 0.167, 0.6686, 0.0498], ["Ga", 0.3334, 0.0005, 0.0475], ["Ga", 0.166, 0.1661, 0.0477], ["Ga", 0.3336, 0.499, 0.0475], ["Ga", 0.4982, 0.8318, 0.0476], ["Ga", 0.5008, 0.3342, 0.0473], ["Ga", 0.6664, 0.6672, 0.047], ["Ga", 0.8324, 0.9995, 0.0474], ["Ga", 0.6658, 0.1663, 0.0483], ["Ga", 0.8354, 0.5014, 0.0472], ["Ga", 0.0005, 0.8332, 0.0482], ["Ga", 0.0011, 0.3327, 0.0481], ["N", 0.0, 0.5, 0.0598], ["N", 0.1667, 0.8333, 0.0598], ["N", 0.0, 0.0, 0.0598], ["N", 0.1667, 0.3333, 0.0598], ["N", 0.3333, 0.6667, 0.0598], ["N", 0.3333, 0.1667, 0.0598], ["N", 0.5, 0.5, 0.0598], ["N", 0.6667, 0.8333, 0.0598], ["N", 0.5, 0.0, 0.0598], ["N", 0.6667, 0.3333, 0.0598], ["N", 0.8333, 0.6667, 0.0598], ["N", 0.8333, 0.1667, 0.0598], ["Ga", 0.0, 0.5, 0.096], ["Ga", 0.1667, 0.8333, 0.096], ["Ga", 0.0, 0.0, 0.096], ["Ga", 0.1667, 0.3333, 0.096], ["Ga", 0.3333, 0.6667, 0.096], ["Ga", 0.3333, 0.1667, 0.096], ["Ga", 0.5, 0.5, 0.096], ["Ga", 0.6667, 0.8333, 0.096], ["Ga", 0.5, 0.0, 0.096], ["Ga", 0.6667, 0.3333, 0.096], ["Ga", 0.8333, 0.6667, 0.096], ["Ga", 0.8333, 0.1667, 0.096], ["N", 0.1667, 0.6667, 0.1078], ["N", 0.3333, 1.0, 0.1078], ["N", 0.1667, 0.1667, 0.1078], ["N", 0.3333, 0.5, 0.1078], ["N", 0.5, 0.8333, 0.1078], ["N", 0.5, 0.3333, 0.1078], ["N", 0.6667, 0.6667, 0.1078], ["N", 0.8333, 1.0, 0.1078], ["N", 0.6667, 0.1667, 0.1078], ["N", 0.8333, 0.5, 0.1078], ["N", 0.0, 0.8333, 0.1078], ["N", 1.0, 0.3333, 0.1078], ["Ga", 0.1667, 0.6667, 0.1439], ["Ga", 0.3333, 1.0, 0.1439], ["Ga", 0.1667, 0.1667, 0.1439], ["Ga", 0.3333, 0.5, 0.1439], ["Ga", 0.5, 0.8333, 0.1439], ["Ga", 0.5, 0.3333, 0.1439], ["Ga", 0.6667, 0.6667, 0.1439], ["Ga", 0.8333, 1.0, 0.1439], ["Ga", 0.6667, 0.1667, 0.1439], ["Ga", 0.8333, 0.5, 0.1439], ["Ga", 0.0, 0.8333, 0.1439], ["Ga", 1.0, 0.3333, 0.1439], ["N", 0.0, 0.5, 0.1558], ["N", 0.1667, 0.8333, 0.1558], ["N", 0.0, 0.0, 0.1558], ["N", 0.1667, 0.3333, 0.1558], ["N", 0.3333, 0.6667, 0.1558], ["N", 0.3333, 0.1667, 0.1558], ["N", 0.5, 0.5, 0.1558], ["N", 0.6667, 0.8333, 0.1558], ["N", 0.5, 0.0, 0.1558], ["N", 0.6667, 0.3333, 0.1558], ["N", 0.8333, 0.6667, 0.1558], ["N", 0.8333, 0.1667, 0.1558], ["Ga", 0.0, 0.5, 0.1919], ["Ga", 0.1667, 0.8333, 0.1919], ["Ga", 0.0, 0.0, 0.1919], ["Ga", 0.1667, 0.3333, 0.1919], ["Ga", 0.3333, 0.6667, 0.1919], ["Ga", 0.3333, 0.1667, 0.1919], ["Ga", 0.5, 0.5, 0.1919], ["Ga", 0.6667, 0.8333, 0.1919], ["Ga", 0.5, 0.0, 0.1919], ["Ga", 0.6667, 0.3333, 0.1919], ["Ga", 0.8333, 0.6667, 0.1919], ["Ga", 0.8333, 0.1667, 0.1919], ["N", 0.1667, 0.6667, 0.2037], ["N", 0.3333, 1.0, 0.2037], ["N", 0.1667, 0.1667, 0.2037], ["N", 0.3333, 0.5, 0.2037], ["N", 0.5, 0.8333, 0.2037], ["N", 0.5, 0.3333, 0.2037], ["N", 0.6667, 0.6667, 0.2037], ["N", 0.8333, 1.0, 0.2037], ["N", 0.6667, 0.1667, 0.2037], ["N", 0.8333, 0.5, 0.2037], ["N", 0.0, 0.8333, 0.2037], ["N", 1.0, 0.3333, 0.2037], ["H", 0.3333, 1.0, 0.2226], ["H", 0.1667, 0.1667, 0.2226], ["H", 0.3333, 0.5, 0.2226], ["H", 0.5, 0.8333, 0.2226], ["H", 0.6667, 0.6667, 0.2226], ["H", 0.6667, 0.1667, 0.2226], ["H", 0.8333, 0.5, 0.2226], ["H", 0.0, 0.8333, 0.2226], ["H", 1.0, 0.3333, 0.2226], ["O", 0.0371, 0.5583, 0.8783], ["Ba", 0.495, 0.5619, 0.7769], ["O", 0.8939, 0.6729, 0.7401], ["O", 0.1657, 0.5484, 0.975], ["O", 0.4934, 0.859, 0.9307], ["B", 0.5448, 0.9022, 0.9541], ["O", 0.5418, 0.1367, 0.7518], ["B", 0.8839, 0.0618, 0.8758], ["O", 0.4452, 0.3042, 0.6697], ["O", 0.8571, 0.6996, 0.9655], ["B", 0.1908, 0.5455, 0.5638], ["O", 0.9354, 0.9791, 0.8668], ["O", 0.7048, 0.334, 0.9661], ["O", 0.873, 0.7791, 0.6775], ["B", 0.3377, 0.3278, 0.6642], ["B", 0.4197, 0.7473, 0.8066], ["B", 0.5167, 0.215, 0.7654], ["O", 0.3254, 0.1839, 0.9658], ["O", 0.7242, 0.7386, 0.609], ["B", 0.4241, 0.8002, 0.7249], ["O", 0.5683, 0.176, 0.8564], ["O", 0.6537, 0.5617, 0.8943], ["Ba", 0.4253, 0.1097, 0.7001], ["Ba", 0.5619, 0.3784, 0.9312], ["Ba", 0.6962, 0.0088, 0.7652], ["O", 0.0327, 0.7136, 0.5885], ["B", 0.3094, 0.5236, 0.8787], ["Ba", 0.9958, 0.0384, 0.6815], ["B", 0.9315, 0.8303, 0.9541], ["O", 0.552, 0.8098, 0.7951], ["Ba", 0.5013, 0.5992, 0.5759], ["O", 0.4143, 0.5094, 0.8916], ["Ba", 0.3034, 0.9816, 0.9338], ["O", 0.9278, 0.6641, 0.8311], ["B", 0.7748, 0.1802, 0.7078], ["O", 0.2032, 0.4923, 0.5859], ["O", 0.4846, 0.2865, 0.7791], ["O", 0.0192, 0.0513, 0.5536], ["Ba", 0.9172, 0.7506, 0.8845], ["O", 0.6323, 0.3409, 0.5502], ["O", 0.4803, 0.0256, 0.6561], ["O", 0.3364, 0.8071, 0.6313], ["O", 0.7245, 0.247, 0.6975], ["O", 0.8878, 0.6612, 0.5529], ["Ba", 0.9519, 0.7685, 0.6308], ["O", 0.75, 0.0343, 0.8706], ["Ba", 0.2563, 0.5292, 0.6355], ["Ba", 0.3563, 0.5768, 0.9412], ["B", 0.1826, 0.1167, 0.6314], ["O", 0.6343, 0.5641, 0.7334], ["Ba", 0.2139, 0.2317, 0.5792], ["O", 0.6766, 0.1425, 0.8049], ["Ba", 0.4928, 0.8857, 0.8846], ["O", 0.1651, 0.107, 0.8194], ["B", 0.6397, 0.6245, 0.6234], ["O", 0.3286, 0.4377, 0.6729], ["O", 0.2743, 0.6159, 0.8907], ["O", 0.8217, 0.1091, 0.7183], ["O", 0.9301, 0.0401, 0.8007], ["O", 0.495, 0.5002, 0.964], ["O", 0.5315, 0.0144, 0.5514], ["O", 0.1731, 0.9909, 0.6961], ["B", 0.473, 0.1392, 0.8756], ["B", 0.0484, 0.0742, 0.8099], ["O", 0.2455, 0.449, 0.859], ["O", 0.2274, 0.2367, 0.6475], ["Ba", 0.6131, 0.585, 0.6794], ["O", 0.1743, 0.7448, 0.9063], ["O", 0.6389, 0.1324, 0.5886], ["O", 0.1742, 0.289, 0.9644], ["O", 0.7227, 0.6436, 0.8072], ["B", 0.0182, 0.7357, 0.5642], ["Ba", 0.3967, 0.0576, 0.8224], ["Ba", 0.0551, 0.7421, 0.7002], ["O", 0.3243, 0.6129, 0.7995], ["Ba", 0.1317, 0.5614, 0.8318], ["O", 0.2494, 0.2282, 0.9278], ["O", 0.6242, 0.8505, 0.9648], ["O", 0.0214, 0.5669, 0.6579], ["Ba", 0.8036, 0.2946, 0.8819], ["O", 0.5065, 0.7816, 0.7384], ["O", 0.3917, 0.8156, 0.8253], ["B", 0.4079, 0.9151, 0.6442], ["O", 0.383, 0.1711, 0.5529], ["O", 0.3451, 0.8238, 0.7115], ["O", 0.8474, 0.3724, 0.6309], ["Ba", 0.5526, 0.2731, 0.6279], ["O", 0.3319, 0.0586, 0.8698], ["O", 0.3394, 0.3957, 0.5428], ["B", 0.5052, 0.2853, 0.5625], ["O", 0.9717, 0.9544, 0.9669], ["B", 0.5628, 0.5981, 0.8849], ["Ba", 0.8459, 0.4241, 0.5803], ["Ba", 0.7152, 0.8695, 0.8337], ["O", 0.96, 0.8362, 0.9295], ["O", 0.5931, 0.7109, 0.8709], ["O", 0.165, 0.8181, 0.967], ["Ba", 0.2055, 0.204, 0.8756], ["O", 0.5006, 0.3424, 0.5844], ["O", 0.8303, 0.2052, 0.9672], ["O", 0.8747, 0.3266, 0.8302], ["B", 0.929, 0.4667, 0.6454], ["O", 0.9685, 0.1781, 0.8899], ["O", 0.3101, 0.6536, 0.5525], ["Ba", 0.9439, 0.1157, 0.936], ["O", 0.824, 0.3217, 0.9308], ["O", 0.1386, 0.8277, 0.5511], ["O", 0.6637, 0.8162, 0.5537], ["B", 0.7649, 0.6183, 0.7369], ["O", 0.4994, 0.5818, 0.626], ["O", 0.0408, 0.039, 0.629], ["O", 0.695, 0.5518, 0.6354], ["O", 0.2753, 0.0965, 0.618], ["O", 0.5074, 0.9897, 0.9661], ["O", 0.0605, 0.4926, 0.5522], ["B", 0.7732, 0.2345, 0.8182], ["Ba", 0.8221, 0.9749, 0.5845], ["B", 0.1544, 0.6385, 0.8913], ["O", 0.7852, 0.1684, 0.5537], ["B", 0.8257, 0.6492, 0.8184], ["O", 0.5188, 0.1673, 0.8997], ["Ba", 0.0051, 0.6055, 0.9437], ["B", 0.7831, 0.2829, 0.9545], ["Ba", 0.3291, 0.929, 0.584], ["B", 0.65, 0.107, 0.5644], ["B", 0.251, 0.2353, 0.953]]}, "definitions": "The barrier for holes is the channel's valence edge less the insulator's, and that for electrons is the insulator's conduction edge less the channel's. By our own rule, the glass's valence edge passes over one filled level for every 20 anions, which in oxides usually puts it 0.2 to 0.7 eV under the highest, and with nitrogen can put it further. Its conduction edge passes over up to as many empty levels that are spread over fewer than ten atoms.", "run_times": ["r²SCAN and HSE06 on the channel's crystal (4 atoms): 11 s on 16 vCPUs (Intel Xeon).", "melt, quench and vibrations of the glass with PET-MAD, 6 runs (108 atoms): 2,261 to 2,433 s each on 4 vCPUs (AMD EPYC).", "r²SCAN relaxation of the glass in the DFT code, 6 runs (108 atoms): 517 to 604 s each on 16 vCPUs (AMD EPYC).", "levels of the glass in the DFT code, once with HSE06 and twice with dielectric-dependent PBE0, 6 runs (108 atoms): 249 to 600 s each on 16 vCPUs (AMD EPYC, Intel Xeon).", "melt and quench of the insulator on the channel with PET-MAD, 10 runs (294 atoms): 1,033 to 1,606 s each on 16 vCPUs (AMD EPYC).", "r²SCAN relaxation of the stack in the DFT code, 10 runs (384 atoms): 572 to 1,933 s each on 16 vCPUs (AMD EPYC, Intel Xeon)."]}